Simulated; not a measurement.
{"formula": "K2Mg(SO4)2·6H2O", "space_group": "P2_1/c", "property": "elastic stiffness", "method": {"name": "r²SCAN, from the stresses under strains of about 1% with the atoms relaxed, at 0 K", "program": "dft", "known_error": "In our tests of r²SCAN on semiconductors and insulators without moments, the bulk modulus was typically 6% from the measured one (167 crystals), and the shear modulus 4%, mostly too high (57)."}, "notes": ["The constants are the independent ones, in Voigt's notation, with x along a and y in the plane of a and b.", "The first three moduli are a polycrystal's, as Hill's means of Reuss's and Voigt's bounds, and they give the sound speeds and the Debye temperature. The hydrostatic bulk modulus is a single crystal's, in the limit of zero pressure. The minimum conductivity is Cahill's estimate of what vibrations alone would carry in the same solid fully disordered, at high temperature, and isn't the crystal's.", "An elastically stable crystal can still have unstable vibrations.", "The remaining notes are on the crystal's structure and ground state.", "The gap in r²SCAN is typically 20 to 30% too narrow, by our tests."], "values": {"bulk_modulus_GPa": 27.0, "shear_modulus_GPa": 11.6, "young_modulus_GPa": 30.3, "poisson_ratio": 0.31, "elastically_stable": true, "elastic_constants_GPa": {"C11": 38.5, "C12": 20.4, "C13": 21.1, "C22": 43.9, "C23": 15.5, "C33": 46.8, "C44": 10.2, "C55": 16.2, "C66": 9.4, "C15": -3.6, "C25": 0.6, "C35": -0.2, "C46": -0.1}, "density_g_per_cm3": 2.06, "hydrostatic_bulk_modulus_GPa": 26.9, "bulk_modulus_bounds_GPa": [26.9, 27.0], "shear_modulus_bounds_GPa": [11.2, 12.0], "universal_anisotropy_index": 0.37, "bulk_over_shear_modulus": 2.33, "young_moduli_along_x_y_z_GPa": [23.5, 32.2, 34.5], "linear_compressibilities_along_x_y_z_per_TPa": [13.5, 12.5, 11.2], "longitudinal_sound_speed_km_per_s": 4.54, "transverse_sound_speed_km_per_s": 2.37, "mean_sound_speed_km_per_s": 2.65, "debye_temperature_K": 361, "minimum_lattice_thermal_conductivity_W_per_m_K": 1.1}, "measured": ["Measured: density 2.03 g/cm³ (picromerite)."], "structure": {"cell": {"a": 6.131, "b": 12.131, "c": 9.009, "beta": 104.36}, "sites": [["K", "4e", 0.3408, 0.1582, 0.6329], ["Mg", "2a", 0, 0, 0], ["H", "4e", 0.0048, 0.6914, 0.6426], ["H", "4e", 0.0751, 0.6014, 0.7694], ["H", "4e", 0.0906, 0.1235, 0.2519], ["H", "4e", 0.3217, 0.0859, 0.2218], ["H", "4e", 0.3362, 0.6453, 0.5261], ["H", "4e", 0.342, 0.5605, 0.3959], ["S", "4e", 0.2791, 0.6337, 0.088], ["O", "4e", 0.0289, 0.1157, 0.8314], ["O", "4e", 0.0554, 0.6708, 0.1058], ["O", "4e", 0.1676, 0.1086, 0.1711], ["O", "4e", 0.2536, 0.5757, 0.9407], ["O", "4e", 0.296, 0.5694, 0.4918], ["O", "4e", 0.3841, 0.5573, 0.2146], ["O", "4e", 0.4305, 0.7303, 0.0951]], "relaxed_in": "r²SCAN", "starting_structure": "a measured one from the Crystallography Open Database"}, "ground_state": {"method": "r²SCAN", "program": "dft", "energy_above_hull_meV_per_atom": 0, "magnetic_order": "none"}, "run_times": {"this_property": ["r²SCAN relaxation in a fixed cell for the elastic constants, 9 runs (62 atoms, 36 k-points): from 24 s (3 steps) to 60 s (6 steps) on 16 vCPUs, summing to 6.2 min."]}}